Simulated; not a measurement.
{"formula": "HfZrFe4", "space_group": "F-43m", "property": "relaxed structure and formation energy", "method": {"name": "r²SCAN", "program": "dft", "known_error": "On magnetic metals in our tests, it missed measured formation enthalpies by 0.08 eV per atom and volumes by 2% on average. Its competing phases and elements may have used one too. Put on one zero, their energies agreed within 0.13 meV per atom in nine of ten, but about one magnetic run in fifty ended in another state."}, "notes": ["A learned potential took the relaxation's first steps, and DFT finished it. No distortion of lower symmetry was looked for, except any that an order of spins or orbitals brings, so the crystal may be unstable against one.", "The values with spin–orbit coupling rest on a further run, with no atom moved and the spins started along c. All the others leave it out.", "The hull is built from a list of measured and predicted phases of these elements, in the same method. Most of those were relaxed by a learned potential and then loosely by DFT, which in a few left the potential's cell as it was.", "In our tests the cohesive energies of 22 transition metals missed by 0.4 eV per atom on average, and a compound carries its elements' errors in proportion.", "The states at the Fermi level are averaged over about 0.1 eV.", "The formation energy is relative to hcp Hf, ω-Zr (lower in r²SCAN than its usual form) and ferromagnetic bcc Fe.", "Our list of phases has no other structure of this formula, so none was compared.", "The relaxed crystal is itself among the listed phases, one from the Materials Project.", "r²SCAN puts the magnetic metals Cr, Fe and Co too low in energy beside many of their compounds, so one that has been made can seem unstable, most of all where that element is among its competing phases. In our tests, the formation energies of CoSb, Co₂P, Zr₂Co, HfCo₂, FeGe, FeSi and Cr₃Si lay about 0.1 to 0.2 eV per atom above measured ones, but those of Pt's alloys with Cr or Fe (CrPt₃, FePt, FePt₃ and Fe₃Pt) lay about as far below.", "r²SCAN can give a metal moments that are too large, or that the real one lacks, and can choose the wrong order."], "structure": {"cell": {"a": 7.065}, "sites": [["Hf", "4a", 0, 0, 0], ["Zr", "4c", 0.25, 0.25, 0.25], ["Fe", "16e", 0.6252, 0.6252, 0.6252]], "relaxed_in": "r²SCAN", "before_relaxation": {"source": "a calculated one from the Materials Project", "space_group": "F-43m", "cell": {"a": 7.056}, "sites": [["Hf", "4a", 0, 0, 0], ["Zr", "4c", 0.25, 0.25, 0.25], ["Fe", "16e", 0.6252, 0.6252, 0.6252]]}}, "values": {"formation_energy_eV_per_atom": -0.225, "energy_above_hull_meV_per_atom": 3, "cohesive_energy_eV_per_atom": 5.34, "band_gap_eV": 0.0, "states_at_fermi_level_per_eV_per_atom": 0.55, "unenhanced_sommerfeld_coefficient_mJ_per_K2_per_mol_of_atoms": 1.29, "density_g_per_cm3": 9.29, "volume_Å3_per_atom": 14.69, "magnetic_order": "ferrimagnetic", "kind_of_order_is_decided_in_this_method": true, "net_moment_μB_per_formula_unit": 7.25, "formation_energy_with_spin_orbit_eV_per_atom": -0.228, "band_gap_with_spin_orbit_eV": 0.0, "states_at_fermi_level_with_spin_orbit_per_eV_per_atom": 0.56, "dimensions_of_bonding": 3, "is_polar": false, "nearest_neighbours_Å": {"Fe–Fe": 2.49, "Hf–Fe": 2.93, "Zr–Fe": 2.93}, "neighbours": {"Hf": "12 Fe at 2.93 Å and 4 Zr at 3.06 Å", "Zr": "12 Fe at 2.93 Å and 4 Hf at 3.06 Å", "Fe": "6 Fe (3 at 2.49 and 3 at 2.50 Å), 3 Hf at 2.93 Å and 3 Zr at 2.93 Å [icosahedron]"}, "lowest_mixture_of_other_formulas": [{"formula": "HfFe2", "space_group": "Fd-3m", "share_of_atoms": 0.5, "formation_energy_eV_per_atom": -0.256, "structure_is_from": "the Materials Project"}, {"formula": "ZrFe2", "space_group": "Fd-3m", "share_of_atoms": 0.5, "formation_energy_eV_per_atom": -0.199, "structure_is_from": "the Materials Project"}], "energy_above_that_mixture_meV_per_atom": 3}, "run_times": {"relaxation_and_ground_state": ["r²SCAN single point, 2 runs (6 atoms, spin-polarised): 11 s (5×5×5 k-mesh) and 23 s (8×8×8 k-mesh, light settings) on 4 vCPUs (AMD EPYC).", "r²SCAN relaxation (6 atoms, 432 k-points, spin-polarised, 5 steps): 18 s on 4 vCPUs (AMD EPYC).", "r²SCAN relaxation, 4 runs (12 atoms, spin-polarised): from 21 s (256 k-points, 6 steps) to 45 s (216 k-points, 8 steps) on 16 vCPUs (AMD EPYC), summing to 1.9 min.", "r²SCAN single point, 8 runs: from 7 s (6 atoms, 8×8×8 k-mesh, light settings) to 39 s (12 atoms, 256 k-points, spin-polarised, light settings) on 4 vCPUs (AMD EPYC), summing to 3.4 min.", "r²SCAN single point, 3 runs (12 atoms, spin-polarised): from 16 s (500 k-points) to 23 s (256 k-points, light settings) on 16 vCPUs (AMD EPYC), summing to 55 s.", "r²SCAN single point with band energies (6 atoms, 1,024 k-points, bands at 96 k-points, spin-polarised): 33 s on 4 vCPUs (AMD EPYC).", "r²SCAN single point with density of states (6 atoms, 6×6×6 k-mesh, 12×12×12 k-mesh for the density of states, spin-polarised): 20 s on 4 vCPUs (AMD EPYC).", "r²SCAN+SOC single point with density of states (6 atoms, 6×6×6 k-mesh, 12×12×12 k-mesh for the density of states): 73 s on 16 vCPUs (AMD EPYC).", "Together these used 85 vCPU-minutes."]}}